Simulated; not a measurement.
{"formula": "Ba2TbNbO6", "space_group": "I4/m", "property": "refractive index and optical absorption", "method": {"name": "r²SCAN by independent particles, moved to HSE06's gap, without excitons, local fields, phonons or spin–orbit coupling", "program": "our DFT code"}, "notes": ["The 4f electrons of Tb are held in the core, so every transition from or to them is missing, and the real crystal can absorb light below these onsets.", "The onsets share the error of HSE06's gap. In our tests on 35 oxides of early transition metals to which it gave over 4 eV, HSE06's gap was always wider than the measured one, mostly an edge of absorption, by 1.0 eV on average.", "Coordinates of k are in the reciprocal axes of the conventional cell.", "The remaining notes are on the crystal's structure and ground state.", "Tb is calculated as trivalent, with its 4f electrons held in the core, so their moment and levels are left out. Its PAW file is pslibrary's, regenerated with an added f projector that was set by agreement with VASP.", "The gap in r²SCAN is usually too narrow, but the 4f levels that are left out, above all Pr's and Tb's, can really lie inside a wide gap, and make the real one narrower still."], "structure": {"cell": {"a": 5.975, "c": 8.518}, "sites": [["Ba", "4d", 0, 0.5, 0.25], ["Tb", "2a", 0, 0, 0], ["Nb", "2b", 0, 0, 0.5], ["O", "4e", 0, 0, 0.2651], ["O", "8h", 0.2343, 0.2967, 0]], "relaxed_in": "r²SCAN", "starting_structure": "a measured one from the Crystallography Open Database"}, "values": {"refractive_index_at_long_wavelengths": 2.06, "electronic_permittivity": 4.23, "refractive_index_at_589_nm": 2.11, "refractive_index_at_589_nm_by_polarisation": {"across c": 2.1, "along c": 2.11}, "birefringence_at_long_wavelengths": 0.009, "birefringence_at_589_nm": 0.01, "abbe_number": 31, "onset_of_direct_absorption_at_1_per_μm_eV": 4.78, "onset_above_band_gap_eV": 0.18, "onset_of_direct_absorption_at_10_per_μm_eV": 4.95, "direct_absorption_at_589_nm_per_μm": 0, "efficiency_of_an_ideal_solar_cell_0.5_μm_thick_by_direct_absorption_percent": 0.0}, "ground_state": {"method": "r²SCAN", "program": "our DFT code", "energy_above_hull_meV_per_atom": 0, "magnetic_order_without_4f_moments": "none"}, "notes_on_the_results": {"notes": ["Every transition is moved up by 0.99 eV, which makes the least direct gap 4.61 eV, as in HSE06. That is also its band gap, to within 0.02 eV.", "The transition across r²SCAN's least direct gap, at the zone-boundary point k = (0.5, 0.5, 0), is forbidden or nearly so: its Kane energy 2|p|²/m is under 0.01 eV. The first transition at that point whose mean Kane energy is 1 eV or more lies 0.31 eV higher.", "The polarisations' onsets lie close together: their spread, from where one reaches 1 per μm to where all do, is 0.01 eV.", "Up to 12 eV, the mean ε₂, smoothed, has peaks of 6.9 at 6.2 eV, 5.6 at 9.5 eV and 5.8 at 10.8 eV."], "on_the_method": {"known_error": "We have no test with 4f electrons held in the core, and in our tests on 54 other crystals with direct gaps over 1.2 eV, it missed the refractive index measured below the gap by 3% on average."}}, "run_times": {"this_property": ["Our DFT code, HSE06 single point with band energies (10 atoms, 4×4×4 k-mesh, bands at 2 k-points): 29 s on 16 vCPUs (AMD EPYC).", "Our DFT code, r²SCAN single point with independent-particle optics, 2 runs (10 atoms, 5×5×5 k-mesh): 7 s (1 k-point for the optics, 39 empty bands) and 2.5 min (53 empty bands) on 4 vCPUs (AMD EPYC).", "Together these used 18 vCPU-minutes."]}}